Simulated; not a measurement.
{"material": "amorphous Si₆₁H₂₅C₁₄ at 2.013 g/cm³", "family": "covalent amorphous films", "design": {"base": "Si", "second": "C", "second_percent": 14, "third": "H", "third_percent": 25, "fourth": null, "fourth_percent": 0, "packing": 89}, "nominal_atomic_percent": {"C": 14.0, "H": 25.0, "Si": 61.0}, "method": "One cell of this glass, which learned potentials quenched from the melt and DFT then relaxed. One cell's values scatter about the glass's. Springs hindered gas molecules from forming while it was hot, and where there is Si they also hinder any O from bonding to C or H. The density is an input. So fast a quench leaves far more dangling bonds than a real film has, and the composition may really crystallise or unmix. VASP then calculated the cells in r²SCAN+rVV10 at one k-point, without spin. A cell counts as relaxed if no force is over 0.15 eV/Å. A learned potential proposes how the ions follow a strain or a field, and directions in which it slides are pinned. That can leave one cell's modulus a fifth too high. The moduli are Voigt's averages, an upper bound. Neighbours are counted within 0.4 Å of the sum of their covalent radii but not across four-membered rings, and their means are over the atoms other than hydrogen. The mean bond length averages each kind of bond's median, and leaves out bonds to hydrogen. The formation energy is from the elements' crystals and molecules, whose runs had their own cutoff and k-meshes, with no correction. The electrons' responses are plain r²SCAN's. The spectrum is of independent electrons on a finer mesh, with the empty bands raised by HSE06's shift. The index is at 633 nm, from ε∞ in a finite field, with that spectrum's dispersion. A defect's absorption can pull a cell's index below √ε∞.", "check_against_measurements": {"summary": "Against measurements on deposited films, at their measured densities, this method's mean error, and its root-mean-square error in a change, were: Young's modulus 15% high and 31% (9 cases, and 4 with no value); index 31% high and 76% (10 cases, and 7 with no value); dielectric constant κ 4% low and 23% (13 cases, and 1 with no value). Over amorphous materials of all sorts, they were 1% high and 2% for 50 bond lengths, and 1% high and 13% for 53 coordination numbers. The index did no better than predicting no change. No formation energy or thermal conductivity was compared.", "properties": {"Young's modulus": {"bar": "missed, with an error in a change of 31%, against a bar of 22% and 143% for predicting no change", "least_change_taken_as_resolved": "37%"}, "dielectric constant κ": {"bar": "missed, with an error in a change of 23%, against a bar of 15% and 40% for predicting no change", "least_change_taken_as_resolved": "27%"}, "mean bond length": {"bar": "missed, with an error in a change of 2.7% among films, against a bar of 2% and 22% for predicting no change", "least_change_taken_as_resolved": "4%"}, "mean coordination number": {"bar": "missed, with an error in a change of 13% (15% among films), against a bar of 10% and 69% for predicting no change", "least_change_taken_as_resolved": "17%"}}, "failed": {"refractive index": "an error in a change of 76%, against a bar of 3.5% and 18% for predicting no change"}}, "caution": "Some of these results are doubtful; see the notes after them.", "atoms_in_the_cell": {"C": 17, "H": 30, "Si": 74}, "density_g_per_cm3": 2.013, "youngs_modulus_gpa": 80.757, "mean_coordination": 3.956, "mean_bond_length_angstrom": 2.182, "formation_energy_ev_per_atom": 0.173, "pressure_gpa": -1.525, "bulk_modulus_gpa": 51.042, "shear_modulus_gpa": 32.661, "hse06_gap_between_levels_at_gamma_ev": 0.203, "failures": ["It gave no response to a field. Its gap in r²SCAN is under 0.25 eV, which is too narrow for a finite field."], "structure_from_the_learned_potential": {"cubic_cell_side_angstrom": 12.403, "positions_angstrom": {"C": [[3.935, 2.494, 9.815], [7.662, 2.814, 0.589], [9.201, 12.318, 0.863], [2.688, 11.806, 5.556], [6.397, 0.947, 11.138], [1.235, 1.243, 10.014], [7.133, 3.253, 9.851], [3.464, 0.113, 11.801], [4.5, 2.747, 0.38], [9.646, 1.617, 10.875], [8.454, 11.207, 10.191], [6.059, 0.43, 1.66], [3.612, 12.175, 8.628], [11.413, 11.454, 10.801], [1.982, 2.017, 7.296], [1.036, 11.382, 8.194], [11.504, 1.531, 8.283]], "H": [[11.626, 6.087, 6.687], [6.925, 7.198, 3.396], [0.729, 3.554, 1.043], [3.949, 9.141, 2.824], [6.856, 7.565, 12.32], [3.614, 5.979, 2.973], [8.303, 5.677, 2.176], [3.713, 6.41, 5.442], [1.599, 7.213, 6.18], [4.675, 2.804, 7.17], [4.36, 7.045, 10.595], [5.728, 8.728, 11.491], [8.071, 8.465, 5.241], [8.444, 3.518, 0.894], [2.925, 7.967, 0.721], [1.898, 9.466, 4.251], [3.355, 4.809, 11.372], [5.862, 9.085, 4.265], [11.58, 8.167, 5.03], [5.93, 4.817, 1.564], [3.465, 9.191, 6.039], [5.964, 6.85, 6.655], [9.168, 6.675, 4.156], [0.732, 2.125, 2.473], [5.272, 8.828, 7.806], [8.994, 4.356, 5.74], [10.402, 11.302, 8.305], [10.805, 1.488, 2.592], [3.042, 9.383, 8.44], [7.639, 3.42, 7.171]], "Si": [[11.545, 5.014, 4.199], [2.775, 4.761, 2.772], [11.005, 2.475, 11.999], [8.198, 11.347, 6.466], [2.063, 9.069, 0.19], [10.864, 0.737, 1.298], [4.924, 6.165, 9.535], [2.469, 6.003, 6.146], [0.705, 2.427, 8.662], [10.312, 10.936, 3.876], [9.797, 1.749, 8.985], [5.463, 12.373, 8.397], [3.833, 2.776, 2.156], [1.364, 4.443, 4.688], [8.267, 7.857, 11.959], [8.362, 3.589, 8.464], [6.131, 12.325, 6.178], [11.18, 9.576, 10.352], [6.526, 1.941, 5.026], [12.369, 0.028, 9.345], [8.557, 1.864, 3.92], [11.503, 5.724, 1.995], [6.596, 4.812, 10.75], [2.646, 10.643, 9.118], [2.351, 0.133, 7.302], [0.3, 5.675, 11.378], [11.218, 1.784, 6.377], [5.216, 1.197, 3.238], [3.465, 3.024, 8.02], [6.633, 11.641, 10.364], [1.871, 0.452, 0.354], [2.268, 9.957, 5.603], [8.83, 9.08, 6.367], [8.296, 7.943, 8.339], [0.813, 4.828, 9.221], [5.589, 10.15, 11.841], [11.574, 6.205, 8.192], [12.329, 11.562, 0.105], [9.706, 0.289, 5.238], [8.82, 5.765, 11.114], [0.118, 8.05, 11.627], [10.668, 4.82, 12.295], [11.463, 8.001, 1.396], [7.828, 1.216, 1.609], [6.015, 7.545, 7.975], [8.32, 6.933, 2.972], [9.327, 5.821, 8.822], [6.328, 10.944, 1.683], [9.04, 11.923, 8.527], [9.633, 12.171, 11.327], [0.469, 9.846, 1.667], [1.505, 0.34, 4.422], [1.026, 2.262, 11.568], [5.04, 9.971, 3.403], [9.232, 8.548, 1.524], [1.051, 2.291, 5.677], [5.751, 1.964, 9.646], [11.005, 9.438, 5.588], [7.855, 2.162, 11.25], [3.314, 3.319, 11.405], [2.977, 5.274, 8.319], [4.392, 11.858, 4.683], [12.325, 11.625, 3.044], [0.458, 9.942, 7.096], [8.83, 9.329, 10.214], [12.272, 8.399, 8.691], [3.057, 0.86, 10.068], [9.998, 3.494, 5.057], [2.018, 1.356, 2.434], [5.094, 0.972, 0.079], [1.112, 5.004, 1.108], [8.747, 10.799, 1.972], [3.358, 10.649, 11.434], [6.049, 3.838, 0.447]]}}, "structure_relaxed_by_dft": {"cubic_cell_side_angstrom": 12.403, "positions_angstrom": {"C": [[3.929, 2.522, 9.823], [7.64, 2.847, 0.585], [9.151, 12.36, 0.821], [2.754, 11.777, 5.636], [6.373, 0.967, 11.146], [1.241, 1.236, 10.036], [7.13, 3.282, 9.831], [3.447, 0.134, 11.847], [4.463, 2.765, 0.395], [9.63, 1.637, 10.852], [8.439, 11.223, 10.167], [6.026, 0.467, 1.688], [3.655, 12.187, 8.681], [11.409, 11.434, 10.856], [1.989, 2.017, 7.314], [1.084, 11.355, 8.246], [11.514, 1.52, 8.287]], "H": [[11.686, 6.161, 6.718], [6.766, 7.217, 3.148], [0.661, 3.503, 1.053], [3.823, 9.33, 2.745], [6.854, 7.557, 12.265], [3.579, 5.949, 2.914], [8.243, 5.723, 1.987], [3.711, 6.35, 5.395], [1.61, 7.228, 6.125], [4.683, 2.779, 7.189], [4.406, 7.162, 10.495], [5.751, 8.775, 11.544], [8.251, 8.515, 5.121], [8.424, 3.553, 0.889], [2.938, 7.934, 0.716], [2.089, 9.353, 4.397], [3.301, 4.83, 11.379], [5.724, 8.984, 4.185], [11.658, 8.189, 4.963], [5.904, 4.838, 1.572], [3.638, 9.207, 6.209], [6.054, 6.803, 6.575], [8.945, 6.633, 4.079], [0.635, 2.05, 2.557], [5.346, 8.809, 7.699], [9.012, 4.42, 5.735], [10.405, 11.31, 8.298], [10.959, 1.198, 2.639], [3.137, 9.386, 8.528], [7.645, 3.454, 7.141]], "Si": [[11.53, 4.853, 4.098], [2.738, 4.729, 2.758], [10.976, 2.488, 11.99], [8.174, 11.361, 6.478], [2.052, 9.059, 0.276], [10.829, 0.778, 1.223], [4.966, 6.209, 9.488], [2.461, 6.001, 6.126], [0.717, 2.414, 8.681], [10.132, 11.021, 3.809], [9.794, 1.766, 8.972], [5.497, 0.024, 8.384], [3.759, 2.728, 2.167], [1.36, 4.404, 4.683], [8.256, 7.885, 11.895], [8.36, 3.615, 8.44], [6.163, 0.036, 6.156], [11.161, 9.562, 10.345], [6.447, 2.128, 5.04], [12.391, 0.001, 9.379], [8.463, 1.821, 3.943], [11.458, 5.698, 1.94], [6.583, 4.84, 10.748], [2.705, 10.646, 9.18], [2.389, 0.135, 7.36], [0.297, 5.664, 11.367], [11.213, 1.784, 6.38], [5.193, 1.236, 3.275], [3.468, 3.029, 8.021], [6.621, 11.667, 10.363], [1.829, 0.47, 0.378], [2.408, 9.899, 5.743], [8.954, 9.156, 6.268], [8.376, 7.966, 8.246], [0.844, 4.802, 9.217], [5.585, 10.198, 11.862], [11.618, 6.217, 8.221], [12.291, 11.605, 0.196], [9.682, 0.307, 5.273], [8.813, 5.798, 11.065], [0.176, 8.034, 11.591], [10.632, 4.827, 12.256], [11.423, 8.001, 1.356], [7.796, 1.247, 1.594], [6.094, 7.53, 7.878], [8.192, 6.946, 2.839], [9.359, 5.825, 8.782], [6.295, 10.979, 1.696], [9.043, 11.945, 8.508], [9.608, 12.184, 11.312], [0.414, 9.832, 1.735], [1.535, 0.245, 4.495], [1.011, 2.271, 11.589], [4.986, 10.0, 3.391], [9.202, 8.575, 1.474], [1.056, 2.247, 5.684], [5.745, 1.998, 9.657], [11.193, 9.506, 5.522], [7.837, 2.185, 11.246], [3.283, 3.338, 11.412], [3.002, 5.292, 8.304], [4.43, 11.88, 4.711], [12.375, 11.04, 3.693], [0.56, 9.87, 7.187], [8.819, 9.346, 10.156], [0.067, 8.329, 8.85], [3.076, 0.878, 10.099], [9.955, 3.464, 5.093], [1.933, 1.297, 2.484], [5.079, 0.996, 0.099], [1.072, 4.955, 1.094], [8.703, 10.822, 1.882], [3.336, 10.659, 11.505], [6.018, 3.863, 0.453]]}}, "notes_on_the_results": {"known_limit": "A later test found that the cells of amorphous Si₆₁H₂₅C₁₄ at 2.013 g/cm³ (a packing of 89) have partly unmixed. On average, Si is 85% of the atoms in a cell's richer half and 43% in the other, where a random mix would give about 68% and 54%. The means over the cells may therefore depend on their size, and needn't be a uniform film's. "}, "run_times": ["melt and quenches on learned NEPs in LAMMPS, and an anneal on PET-MAD-S 1.6, 6 runs (119 to 121 atoms): 3,754 to 5,553 s each on 4 vCPUs (AMD EPYC, Intel Xeon).", "r²SCAN+rVV10 relaxation in VASP, 6 runs (119 to 121 atoms): 433 to 1,039 s each on 16 vCPUs (AMD EPYC, Intel Xeon).", "a step, with no result, 4 runs: 51 to 136 s each on 16 vCPUs (AMD EPYC, Intel Xeon).", "r²SCAN+rVV10 elastic constants in VASP, 6 runs (119 to 121 atoms): 1,075 to 1,675 s each on 16 vCPUs (AMD EPYC, Intel Xeon).", "HSE06 levels in VASP, 4 runs (119 to 121 atoms): 124 to 1,038 s each on 16 vCPUs (AMD EPYC, Intel Xeon).", "r²SCAN optical spectrum in VASP, 4 runs (119 to 121 atoms): 524 to 1,004 s each on 16 vCPUs (AMD EPYC, Intel Xeon)."]}